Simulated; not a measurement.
{"formula": "InCrVF6", "space_group": "P312", "property": "dielectric response", "method": {"name": "r²SCAN+U (U = 1 eV on Cr and 1 eV on V) finite displacements for the vibrations and the Born charges, by forces and Berry phases, and HSE06 perturbation theory for the electronic permittivity, at 0 K, in its magnetic order", "program": "dft", "known_error": "In our tests of this method on magnetic insulators in which HSE06 gave a value, most of them with a U, the electronic permittivity was typically 5% from the measured one (12 crystals, whose mean errors reached 10%), and the static one typically 7% (15, many measured at room temperature, whose mean errors reached 21%)."}, "notes": ["Perturbation theory here doesn't take r²SCAN with spin, so the electronic permittivity is HSE06's, on the same structure.", "The indices and the reflectance, at normal incidence, hold well below the gap and above the vibrations, and the polarisability is by Clausius and Mossotti's relation. A single permittivity is a mean over directions, and the single index and the reflectance follow from the mean electronic permittivity. The principal indices are listed lowest first, and the birefringence is their spread.", "Tensors have x along a and y in the plane of a and b, and a Born tensor is that of the atom at its site's listed position, with a row for each direction of the field.", "The listed frequencies are harmonic, at Γ and transverse, with each degenerate set given once. Stability away from Γ wasn't calculated.", "The static permittivity is for a cell that keeps its shape, so it leaves out any part from a piezoelectric strain.", "The remaining notes are on the crystal's structure and ground state.", "In our tests on five chlorides and bromides, the gap in r²SCAN with a U was up to 1.5 eV too narrow. We have tested no fluoride, whose gap may be several eV too narrow.", "r²SCAN+U can choose the wrong magnetic order, or give one to a crystal that really has none."], "caution": "Some of these results are doubtful; see the notes after them.", "structure": {"cell": {"a": 5.359, "c": 5.927}, "sites": [["In", "1a", 0, 0, 0], ["Cr", "1d", "1/3", "2/3", 0.5], ["V", "1f", "2/3", "1/3", 0.5], ["F", "6l", 0.0229, 0.3783, 0.3214]], "relaxed_in": "r²SCAN+U (U = 1 eV on Cr and 1 eV on V)", "starting_structure": "a calculated one from the Alexandria database"}, "values": {"static_permittivity": 10.5, "electronic_permittivity": 2.62, "ionic_permittivity": 7.87, "refractive_index": 1.62, "principal_refractive_indices": [1.602, 1.627, 1.627], "birefringence": 0.026, "reflectance_below_the_gap": 0.056, "electronic_polarisability_Å3_per_formula_unit": 12.3, "static_permittivity_tensor": [[7.55, 0, 0], [0, 7.55, 0], [0, 0, 16.4]], "electronic_permittivity_tensor": [[2.65, 0, 0], [0, 2.65, 0], [0, 0, 2.57]], "born_charges_e": [{"site": "In", "mean": 1.81, "tensor": [[1.46, 0, 0], [0, 1.46, 0], [0, 0, 2.51]]}, {"site": "Cr", "mean": 3.16, "tensor": [[3.39, 0, 0], [0, 3.39, 0], [0, 0, 2.7]]}, {"site": "V", "mean": 2.05, "tensor": [[2.3, 0, 0], [0, 2.3, 0], [0, 0, 1.55]]}, {"site": "F", "mean": -1.17, "tensor": [[-1.17, -0.28, 0.08], [-0.23, -1.22, -0.61], [0.12, -0.59, -1.13]]}], "infrared_active_frequencies_cm-1": [57, 58, 119, 141, 192, 214, 290, 317, 372, 394, 409, 490, 494], "permittivity_that_each_adds": [2.25, 4.21, 0.06, 0.0, 0.04, 0.03, 0.02, 0.08, 0.05, 0.38, 0.07, 0.25, 0.43], "other_optical_frequencies_cm-1": [206, 396, 492], "highest_polar_longitudinal_frequency_cm-1": 571}, "ground_state": {"method": "r²SCAN+U", "program": "dft", "energy_above_hull_meV_per_atom": 43, "magnetic_order": "ferromagnetic", "kind_of_order_is_decided_in_this_method": false}, "notes_on_the_results": {"notes": ["Of the 7.87 that the ions add to the mean permittivity, 4.21 comes from the vibration at 58 cm⁻¹ (kinetic energy 65% In and 23% F) and 2.25 from that at 57 cm⁻¹ (65% In and 20% F). The polar vibrations' mean frequency, weighted by what each adds and taken over inverse squares, is 64 cm⁻¹.", "The lowest optical vibration's kinetic energy is 65% In and 20% F, and the highest one's 52% F and 48% Cr.", "Where the gap without exact exchange is narrow or closed, as it is here, HSE06's electronic permittivity can be far off.", "For comparison, the crystal was relaxed again and calculated wholly in PBEsol, with a U of 2.8 eV on Cr and 2.4 eV on V. Its volume there is 1.2% smaller. Its gap on the k-mesh is then 1.10 eV. That gives a mean electronic permittivity of 3.16 and a static one of 9.73, with the lowest vibration at 61 cm⁻¹. That relaxation, and any run in PBEsol with phonons or Berry phases, count in this record's times, but not in its values.", "The remaining notes are on the crystal's structure and ground state.", "The magnetic order is undecided, since the lowest states are too close to rank with confidence.", "The gap depends on the order: in r²SCAN+U and on the same k-points, another state, with opposed spins and no net moment, has a gap that is 0.16 eV wider."]}, "run_times": {"this_property": ["r²SCAN+U finite-difference Γ-point phonons with their ground state, 2 runs (9 atoms, spin-polarised): 2.7 min (192 k-points) and 11 min (9×9×9 k-mesh) on 16 vCPUs (Intel Xeon).", "r²SCAN+U single point with Berry-phase polarisation (9 atoms, 7×7×7 k-mesh, spin-polarised): 42 s on 4 vCPUs (Intel Xeon).", "r²SCAN+U single point with Berry-phase polarisation, 9 runs (9 atoms, 7×7×7 k-mesh, spin-polarised): 32 to 60 s each on 16 vCPUs, summing to 6.6 min.", "HSE06 single point (9 atoms, 4×4×4 k-mesh, spin-polarised): 34 s on 16 vCPUs (Intel Xeon).", "HSE06 DFPT permittivity and Born charges with their ground state (9 atoms, 4×4×4 k-mesh, further k-points of its own for the field's response, spin-polarised): 3.4 min on 32 vCPUs (Intel Xeon).", "PBEsol+U single point (9 atoms, 81 k-points, spin-polarised): 13 s on 4 vCPUs (Intel Xeon).", "PBEsol+U relaxation (9 atoms, 81 k-points, spin-polarised, 6 steps): 32 s on 4 vCPUs (Intel Xeon).", "PBEsol+U relaxation (9 atoms, 7×7×7 k-mesh, spin-polarised, 2 steps): 6 s on 16 vCPUs (AMD EPYC).", "PBEsol+U single point with band energies, 3 runs (9 atoms, 7×7×7 k-mesh, spin-polarised): from 40 s (bands at 25 k-points) to 56 s (bands at 63 k-points) on 4 vCPUs (Intel Xeon), summing to 2.3 min.", "PBEsol+U DFPT Γ-point phonons, permittivity and Born charges with their ground state (9 atoms, 192 k-points, further k-points of its own for the field's response, spin-polarised): 62 s on 16 vCPUs (Intel Xeon).", "Together these used 7.8 vCPU-hours."]}}